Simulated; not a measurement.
{"material": "F-43m BN(110) on Fm-3m TiN(100)", "what": "A dielectric film's permittivity, and the inverse capacitance of its ideal interface, calculated in r²SCAN+rVV10", "check_against_measurements": "The interface capacitance from this method failed its check against measurements, so it is only an ideal, abrupt interface's and shouldn't be taken for a real device's. On six measured capacitors it did worse than guessing, being about 60 m²/F too low for two of amorphous Al₂O₃, for which sapphire stood in, and from 7 too low to 9 too high for the others. The permittivities were far better than guessing, but also missed the bars that were set beforehand: the static one through a few crystals with soft modes, and the electronic one narrowly.", "cell": {"method": "Both lattices are from r²SCAN+rVV10 in VASP, and the electrode is strained to fit the film. This is the pair's smallest fit, whose faces needn't be those that would grow. The learned potential PET-MAD, with D3's dispersion, relaxed 32 placings and chose the endings and how the two lie. r²SCAN+rVV10 in our DFT code then relaxed the stack to 0.01 eV/Å, within any symmetry that it nearly had, and with the electrode's last 3 Å held where that potential left it. The DFT runs have no spin. It wasn't searched for unstable modes, and nothing tests whether the two would react.", "film": {"bulk_lattice_lengths_A": [3.611, 3.611, 3.611], "atoms": 204, "thickness_between_outer_atoms_A": 20.6, "plane_at_the_interface_before_relaxing": "6 B and 6 N"}, "electrode": {"bulk_lattice_lengths_A": [4.233, 4.233, 4.233], "atoms": 60, "thickness_between_outer_atoms_A": 9.1, "plane_at_the_interface_before_relaxing": "6 Ti and 6 N", "strain_in_the_plane": "+4.5% and −1.5%"}, "shortest_distance_across": "1.58 Å, from the electrode's N to the film's B"}, "definitions": "The permittivity is along the film's normal. For a film of thickness t, 1/C per area is t/(ε ε₀) plus this one interface's inverse capacitance, and a capacitor's other interface adds its own. t counts from where the film would begin if all its atoms had the density of its middle, and each Å by which that plane is moved into the film adds 11.29/ε m²/F. A negative value only means that the film acts thinner than t. The added oxide thickness is the same quantity in Å of SiO₂. The electrode's imperfect screening is included. A small part of that, the Fermi level's rise within its bands, was worked out from its levels outside the program. Here t counts from 1.08 Å above the electrode's highest atom. Our DFT code's own output counts t from the input's dielectric_boundary, midway between the two sides, and lacks that small part, so it prints another value.", "with_relaxed_ions": {"method": "r²SCAN+rVV10, on 6×2 k-points with 0.15 eV of Gaussian smearing. A charged sheet over the film draws in 3×10¹² holes per cm², and the values come from a straight line through the potential's change in the film. The ions relax in its field, at 0 K, with the film free along its normal and in shear but clamped in its plane. Constant forces cancel those that the first relaxation left. Electrons were tried first, with frozen ions, and gave no value.", "program": "Our DFT code (PAW, 500 eV)", "known_error": "The permittivity was a median of 4% from measurements at room temperature, on 39 crystals, but four of the five measured above 30 came out 18 to 110% too high. The inverse capacitance failed its check, and in trials on about 40 stacks a thicker film, a tighter relaxation or an electrode's finer k-mesh moved it by up to 0.8 m²/F, but for one that then fell into another structure.", "warnings": ["Some of these results are doubtful; see the notes after them."], "errors_from_the_lines_bend_and_any_leak_alone": {"permittivity": 0.04, "inverse_capacitance_m2_per_F": 0.1}, "static_permittivity": 7.14, "inverse_interface_capacitance_m2_per_F": -1.5, "added_oxide_thickness_A": -0.5, "notes_on_the_results": {"warnings": ["The gate stack's results may be far off because 1.3% of the carriers leaked into the film. Try fewer carriers or a smaller smearing width. If the film atoms closest to the channel are conducting, move dielectric_boundary past them."]}}, "with_frozen_ions": {"method": "r²SCAN+rVV10, on 6×2 k-points with 0.15 eV of Gaussian smearing. A charged sheet over the film draws in 3×10¹² holes per cm², and the values come from a straight line through the potential's change in the film. The ions are frozen. Electrons were tried first, with frozen ions, and gave no value.", "program": "Our DFT code (PAW, 500 eV)", "known_error": "The permittivity was 5% too high on average, against 36 measured crystals. This inverse capacitance wasn't compared with measurements. A k-mesh twice as fine moved it by up to 0.3 m²/F on ten electrodes. VASP repeated it within 0.5 on five of the six stacks that had a value in both codes.", "warnings": ["Some of these results are doubtful; see the notes after them."], "errors_from_the_lines_bend_and_any_leak_alone": {"permittivity": 0.02, "inverse_capacitance_m2_per_F": 0.2}, "electronic_permittivity": 4.48, "inverse_interface_capacitance_m2_per_F": -0.9, "added_oxide_thickness_A": -0.3, "notes_on_the_results": {"warnings": ["The gate stack's results may be far off because 1.4% of the carriers leaked into the film. Try fewer carriers or a smaller smearing width. If the film atoms closest to the channel are conducting, move dielectric_boundary past them."]}}, "bulk_crystal": {"method": "The dielectric response of the film's bulk crystal in r²SCAN+rVV10, along the film's normal, at 0 K and in a fixed cell", "program": "our DFT code", "known_error": "Against measurements, the electronic value was 5% too high on average (41 crystals). The static one was a median of 5% off (43), but up to 60% too high where a mode is soft, and over three times too high in rutile.", "pressure_at_this_lattice_GPa": -1.2, "static_permittivity": 6.94, "electronic_permittivity": 4.47}, "structure": {"about": "As relaxed above. The first 204 atoms are the film's.", "cell_in_the_plane_A": [[2.553, 3.611], [-10.212, 7.221]], "symbols": "B N B N B N B N B N B N B N B N B N B N B N B N B N B N B N B N B N B N B N B N B N B N B N B N B N B N B N B N B N B N B N B N B N B N B N B N B N B N B N B N B N B N B N B N B N B N B N B N B N B N B N B N B N B N B N B N B N B N B N B N B N B N B N B N B N B N B N B N B N B N B N B N B N B N B N B N B N B N B N B N B N B N B N B N B N B N B N B N B N B N B N B N B N B N B N B N B N B N B N B N B N B N Ti N Ti N Ti N Ti N Ti N Ti N Ti N Ti N Ti N Ti N Ti N Ti N Ti N Ti N Ti N Ti N Ti N Ti N Ti N Ti N Ti N Ti N Ti N Ti N Ti N Ti N Ti N Ti N Ti N Ti N", "positions_A": "-7.82 7.11 37.01; -9.09 6.45 37.22; -6.54 9.09 36.00; -7.82 8.22 35.98; -7.82 10.90 34.66; -6.54 10.00 34.67; -6.54 9.10 33.40; -7.82 8.20 33.40; -7.82 10.91 32.12; -9.09 6.39 32.12; -6.54 9.10 30.84; -7.82 8.20 30.84; -7.82 10.91 29.57; -6.54 10.01 29.57; -6.54 9.10 28.30; -7.82 8.20 28.30; -7.82 7.30 27.02; -6.54 10.01 27.02; -6.54 9.10 25.75; -7.82 8.20 25.75; -7.82 10.91 24.47; -6.54 10.01 24.48; -6.54 9.10 23.21; -7.82 8.20 23.20; -7.81 7.30 21.94; -9.09 6.40 21.94; -6.54 9.11 20.67; -7.81 8.21 20.66; -7.81 7.29 19.43; -9.08 6.40 19.41; -6.53 9.10 18.10; -7.80 8.24 18.11; -7.81 7.13 17.14; -9.07 6.48 16.92; -2.71 7.11 37.01; -3.99 6.45 37.22; -3.99 5.48 36.00; -5.26 4.60 35.98; -5.26 7.29 34.66; -3.99 6.39 34.67; -3.99 5.49 33.40; -5.26 4.59 33.40; -5.26 7.30 32.12; -3.99 6.39 32.12; -3.99 5.49 30.84; -5.26 4.59 30.84; -5.26 7.30 29.57; -3.99 6.39 29.57; -3.99 5.49 28.29; -5.26 4.59 28.29; -5.26 3.68 27.02; -3.99 6.39 27.02; -3.99 5.49 25.74; -5.26 4.59 25.74; -5.26 7.29 24.48; -3.99 6.39 24.47; -3.99 5.48 23.19; -5.27 4.58 23.19; -5.27 3.67 21.92; -3.99 6.38 21.92; -3.99 5.47 20.64; -5.27 4.57 20.64; -2.72 7.26 19.37; -4.00 6.36 19.37; -4.00 5.43 18.05; -5.29 4.55 18.06; -2.76 7.07 16.97; -4.06 6.39 16.82; -5.26 7.11 37.01; -6.54 6.45 37.22; -6.54 5.48 36.00; -5.26 8.22 35.98; -7.82 7.29 34.66; -6.54 6.39 34.67; -6.54 5.49 33.40; -5.26 8.20 33.40; -7.82 7.30 32.12; -6.54 6.39 32.12; -6.54 5.49 30.84; -5.26 8.20 30.85; -7.82 7.30 29.57; -6.54 6.39 29.57; -6.54 5.49 28.30; -5.26 8.20 28.30; -5.26 7.30 27.02; -6.54 6.39 27.02; -6.54 5.49 25.75; -5.26 8.20 25.75; -7.82 7.30 24.48; -6.54 6.39 24.48; -6.54 5.49 23.20; -5.26 8.20 23.20; -5.26 7.29 21.94; -6.54 6.39 21.94; -6.54 5.48 20.67; -5.27 8.19 20.67; -5.27 7.26 19.42; -6.54 6.37 19.41; -6.55 5.44 18.10; -5.27 8.19 18.11; -5.30 7.09 17.09; -6.57 6.43 16.93; -2.71 3.50 37.01; -3.99 2.84 37.22; -1.43 5.48 36.00; -2.71 4.60 35.98; -2.71 7.29 34.66; -1.43 6.39 34.67; -1.43 5.49 33.40; -2.71 4.59 33.40; -2.71 7.30 32.12; -3.99 2.78 32.12; -1.43 5.49 30.84; -2.71 4.59 30.84; -2.71 7.30 29.57; -1.43 6.39 29.57; -1.43 5.49 28.29; -2.71 4.59 28.29; -2.71 3.69 27.01; -1.43 6.39 27.01; -1.43 5.49 25.74; -2.71 4.59 25.74; -2.71 7.29 24.47; -1.43 6.39 24.46; -1.43 5.49 23.18; -2.71 4.59 23.18; -2.71 3.69 21.89; -3.99 2.78 21.90; -1.44 5.49 20.61; -2.71 4.58 20.61; -2.72 3.68 19.30; -1.44 6.38 19.33; -1.46 5.47 18.00; -2.73 4.58 18.00; -2.74 3.62 16.59; -4.04 2.77 16.75; -7.82 10.72 37.01; 1.12 2.84 37.22; -9.09 9.09 36.00; -0.16 0.99 35.98; -0.16 3.68 34.66; 1.12 2.78 34.67; -9.09 9.10 33.40; -0.16 0.98 33.40; -0.16 3.69 32.12; 1.12 2.78 32.12; -9.09 9.10 30.84; -0.16 0.98 30.84; -0.16 3.69 29.57; 1.12 2.78 29.57; -9.09 9.10 28.29; -0.16 0.98 28.29; -10.37 7.30 27.02; 1.12 2.79 27.02; 1.12 1.88 25.74; -0.16 0.98 25.74; -0.16 3.69 24.46; 1.12 2.79 24.47; 1.12 1.89 23.19; -0.15 0.99 23.19; 2.40 3.70 21.92; 1.12 2.80 21.92; 1.13 1.90 20.64; -0.15 1.00 20.64; -0.14 0.10 19.40; 1.13 2.81 19.36; 1.15 1.91 18.06; -0.13 1.05 18.08; -7.76 10.79 17.08; 1.19 2.89 16.82; -0.16 3.50 37.01; -1.43 2.84 37.22; -1.43 1.87 36.00; -0.16 4.60 35.98; -2.71 3.68 34.66; -1.43 2.78 34.67; -1.43 1.88 33.40; -0.16 4.59 33.40; -2.71 3.69 32.12; -1.43 2.78 32.12; -1.43 1.88 30.84; -0.16 4.59 30.84; -2.71 3.69 29.57; -1.43 2.78 29.57; -1.43 1.88 28.29; -0.16 4.59 28.29; -0.16 3.69 27.01; -1.43 2.78 27.01; -1.43 1.88 25.74; -0.16 4.59 25.74; -2.71 3.69 24.46; -1.43 2.79 24.46; -1.43 1.89 23.18; -0.16 4.59 23.18; -0.16 3.70 21.90; -1.43 2.79 21.90; -1.43 1.90 20.61; -0.15 4.60 20.62; -0.15 3.71 19.35; -1.43 2.80 19.33; -1.42 1.92 18.00; -0.14 4.63 18.02; -0.11 3.57 16.95; -1.37 2.83 16.74; -1.15 2.78 6.17; 0.13 4.59 6.00; 0.13 4.59 8.16; -1.15 2.78 8.14; -1.14 2.76 10.27; 0.11 4.58 10.29; 0.09 4.57 12.44; -1.19 2.77 12.42; -1.13 2.65 14.52; 0.11 4.54 14.59; -4.55 5.19 6.17; -3.27 7.00 6.00; -3.28 6.99 8.16; -4.55 5.19 8.14; -4.54 5.21 10.25; -3.25 7.00 10.26; -3.19 7.02 12.38; -4.50 5.22 12.38; -4.52 5.37 14.45; -3.23 7.13 14.44; -1.57 5.79 6.17; -2.84 3.99 6.00; -2.85 3.99 8.16; -1.57 5.79 8.14; -1.57 5.79 10.29; -2.84 3.99 10.30; -2.83 4.00 12.35; -1.55 5.80 12.43; -1.59 5.80 14.58; -2.80 4.14 15.10; -7.95 7.59 6.17; -6.67 9.40 6.00; -6.68 9.40 8.16; -7.95 7.60 8.14; -7.97 7.60 10.22; -6.68 9.40 10.22; -6.72 9.40 12.28; -7.97 7.59 12.30; -7.97 7.55 14.25; -6.69 9.34 14.33; -4.98 8.20 6.17; -6.25 6.40 6.00; -6.25 6.39 8.16; -4.98 8.20 8.14; -4.95 8.20 10.22; -6.25 6.41 10.22; -6.18 6.39 12.29; -4.95 8.22 12.30; -4.96 8.29 14.26; -6.24 6.46 14.32; 1.83 3.38 6.17; 0.56 1.58 6.00; 0.55 1.58 8.16; 1.83 3.38 8.14; 1.80 3.38 10.24; 0.54 1.56 10.25; 0.47 1.57 12.36; 1.79 3.35 12.36; 1.78 3.25 14.40; 0.53 1.46 14.45"}, "run_times": ["structure search with the learned potential PET-MAD and D3 (264 atoms): 826 s on 16 vCPUs (AMD EPYC).", "r²SCAN+rVV10 relaxation of the stack in our DFT code (264 atoms): 542 s on 32 vCPUs (AMD EPYC).", "r²SCAN+rVV10 gating of the stack with frozen ions in our DFT code, 2 runs (264 atoms): 871 to 1,046 s each on 16 vCPUs (AMD EPYC).", "r²SCAN+rVV10 gating of the stack with relaxed ions in our DFT code (264 atoms): 3,286 s on 32 vCPUs (AMD EPYC).", "r²SCAN+rVV10 dielectric response of the bulk crystal in our DFT code (2 atoms): 13 s on 16 vCPUs (AMD EPYC)."]}